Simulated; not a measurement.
{"formula": "CuPtSbS3", "space_group": "P2_12_12_1", "property": "electric field gradients and quadrupole couplings", "method": {"name": "r²SCAN", "program": "dft", "known_error": "In our tests on 74 crystals, 83 quadrupole couplings of various elements lay typically 10% from the measured ones, and within 25% four times in five, though small ones can be far off."}, "notes": ["The gradients are for atoms at rest. Vzz is the tensor's principal value of largest size. A coupling is the size of eQVzz/h, for the isotope's tabulated quadrupole moment Q (Stone, IAEA, INDC(NDS)-0833, 2021). A site's number counts its element's sites in the structure's order.", "Spin–orbit coupling is left out, which can move the gradients at and beside Pt and Sb. In our tests it moved some heavy elements' by next to nothing, and Bi's in Bi₂Se₃ by over half.", "The remaining notes are on the crystal's structure and ground state.", "r²SCAN puts Cu's and Ag's filled d levels too high, so such a compound's gap is typically 0.6 to 1.1 eV too narrow, and can close."], "structure": {"cell": {"a": 4.917, "b": 7.646, "c": 12.597}, "sites": [["Cu", "4a", 0.024, 0.1185, 0.4392], ["Pt", "4a", 0.0076, 0.6321, 0.7491], ["Sb", "4a", 0.0691, 0.124, 0.1316], ["S", "4a", 0.2337, 0.1302, 0.9131], ["S", "4a", 0.2374, 0.6304, 0.9131], ["S", "4a", 0.2445, 0.3797, 0.7054]], "relaxed_in": "r²SCAN", "starting_structure": "a calculated one from the Open Quantum Materials Database"}, "values": {"sites": {"Cu": {"Vzz_1e21_V_per_m2": 1.84, "asymmetry": 0.37, "Vzz_axis": "at 79° to its shortest bond (to S)", "isotope": "63Cu", "quadrupole_coupling_size_MHz": 9.8, "highest_NQR_line_MHz": 5.01}, "Pt": {"Vzz_1e21_V_per_m2": null}, "Sb": {"Vzz_1e21_V_per_m2": -21.3, "asymmetry": 0.51, "isotope": "121Sb", "quadrupole_coupling_size_MHz": 280, "highest_NQR_line_MHz": 80.4}, "S1": {"Vzz_1e21_V_per_m2": -9.28, "asymmetry": 0.17, "isotope": "33S", "quadrupole_coupling_size_MHz": 15.6, "highest_NQR_line_MHz": 7.82}, "S2": {"Vzz_1e21_V_per_m2": -8.81, "asymmetry": 0.48, "isotope": "33S", "quadrupole_coupling_size_MHz": 14.8, "highest_NQR_line_MHz": 7.67}, "S3": {"Vzz_1e21_V_per_m2": -5.39, "asymmetry": 0.56, "isotope": "33S", "quadrupole_coupling_size_MHz": 9.04, "highest_NQR_line_MHz": 4.75}}}, "ground_state": {"method": "r²SCAN", "program": "dft", "energy_above_hull_meV_per_atom": 0, "magnetic_order": "none"}, "notes_on_the_results": {"notes": ["In 10²¹ V/m², Vzz comes out as +18.9 (asymmetry 0.21) at Pt. That isn't given as a value, since it's what is left of large parts that cancel, on which our codes have disagreed.", "By Löwdin's projections, Cu's d orbitals hold 9.75 electrons, and dxy + dx²−y² − (dxz + dyz)/2 − dz² is 0.00, with z along the axis of Vzz. These counts move charge from anions to cations, so they compare only between sites with like neighbours, and to about 0.03 electron. A positive imbalance makes Vzz more positive, but uneven p orbitals, which aren't counted, often outweigh it."]}, "run_times": {"this_property": ["r²SCAN single point with electric field gradients (24 atoms, 96 k-points): 20 s on 16 vCPUs (AMD EPYC).", "r²SCAN single point (24 atoms, 96 k-points): 34 s on 16 vCPUs (AMD EPYC).", "Together these used 14 vCPU-minutes."]}}